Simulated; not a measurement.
{"formula": "AgAlSeS", "space_group": "Cc", "property": "self-trapping of a carrier as a small polaron", "of": {"carrier": "electron"}, "method": {"name": "r²SCAN supercell at one k-point, searched from several distortions in PBEsol, with the carrier's self-interaction avoided by taking its energy from an orbital of the distorted, neutral cell and its forces from a run with a twentieth of it", "program": "VASP 6.6.1, with our DFT code for the permittivities", "known_error": "In 34 cases in oxides and halides, of which only three were free holes, it agreed with measurement on whether a carrier traps itself."}, "notes": ["A starting distortion around a single atom was calculated for Ag and Al, and for no other element.", "The remaining notes are on the crystal's structure and ground state.", "r²SCAN puts Cu's and Ag's filled d levels too high, so such a compound's gap is typically 0.6 to 1.1 eV too narrow, and can close."], "values": {"trapping_energy_eV": 0.0}, "structure": {"cell": {"a": 8.291, "b": 8.303, "c": 6.677, "beta": 127.36}, "sites": [["Ag", "4a", 0, 0.1414, 0], ["Al", "4a", 0.016, 0.3799, 0.5011], ["Se", "4a", 0.1545, 0.1399, 0.747], ["S", "4a", 0.1173, 0.4013, 0.2543]], "relaxed_in": "r²SCAN", "starting_structure": "a calculated one, made by putting other elements into a structure from the Materials Project or the Crystallography Open Database and relaxing it with the learned potential PET-OMat"}, "ground_state": {"method": "r²SCAN", "program": "our DFT code", "energy_above_hull_meV_per_atom": 4, "magnetic_order": "none"}, "notes_on_the_results": {"notes": ["The supercell has 48 atoms, and its images lie 10.7 Å apart. In that cell, at one mean-value k-point, away from Γ, VASP relaxed three starting distortions with PBEsol, in which none bound the electron, and then the likeliest of them with r²SCAN. In r²SCAN, at that k-point, the undistorted cell's lowest empty orbital is 30% on Ag, 29% on S, 27% on Se and 14% on Al, counting only what lies within spheres about the atoms, which would miss much of it if it is s-like.", "No self-trapped electron was found. From the likeliest starting structure it spread too far to count as localised in both functionals, even when the forces that it exerts on the atoms were artificially increased. So the trapping energy is given as 0. A large polaron, wider than the cell, isn't ruled out."]}, "run_times": {"this_property": ["Our DFT code, r²SCAN single point (8 atoms, 60 k-points): 10 s on 4 vCPUs (AMD EPYC).", "Our DFT code, r²SCAN DFPT Γ-point phonons, permittivity and Born charges with their ground state (8 atoms, 80 k-points, further k-points of its own for the field's response): 42 s on 16 vCPUs (AMD EPYC).", "pydefect, finite-size charge corrections: 3 s on 4 vCPUs (AMD EPYC)."]}}